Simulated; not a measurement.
{"formula": "RhSeF", "space_group": "P3m1", "property": "Seebeck coefficient against doping and temperature", "of": {"carriers": "electrons"}, "method": {"name": "Boltzmann equation at a constant relaxation time, on HSE06's bands with spin–orbit coupling, as our own script fitted them to its levels and r²SCAN's", "program": "The DFT code and BoltzTraP2 26.3.1", "known_error": "In our tests on 16 doped crystals with gaps under 1 eV in r²SCAN, it missed 66 measured coefficients by 20 μV/K in the median, and nine in ten by under 70."}, "notes": ["BoltzTraP2 interpolated the bands from 185 k-points that symmetry leaves distinct, and misses further points near the edges by about 1 meV.", "Each mass is that of one parabolic band with as many electrons and the same conductivity or Seebeck coefficient.", "The values without an axis are for grains of all orientations side by side.", "While one sign of carrier conducts, the coefficient depends on how the relaxation time changes with energy, and not on its length. The second set of values has scattering in proportion to the density of states, which in doped crystals missed measurements by more, nearly always falling short, and sometimes had the wrong sign.", "Doping only moves the Fermi level in the static crystal's bands, which is crude at 10²¹ per cm³. Phonon drag and polarons are left out, and whether the crystal can be so doped or so heated isn't calculated."], "caution": "Some of these results are doubtful; see the notes after them.", "structure": {"cell": {"a": 3.394, "c": 4.834}, "sites": [["Rh", "1a", 0, 0, 0], ["Se", "1b", "1/3", "2/3", 0.2677], ["F", "1c", "2/3", "1/3", 0.7602]], "relaxed_in": "r²SCAN+rVV10", "starting_structure": "a calculated one from the Open Quantum Materials Database"}, "values": {"net_doping_per_cm3": [1e+18, 1e+19, 1e+20, 1e+21], "seebeck_coefficient_microvolt_per_K": {"300 K": [-476, -283, -124, -47], "600 K": [-595, -398, -218, -100], "900 K": [-677, -479, -290, -148]}, "seebeck_coefficient_with_scattering_by_density_of_states_microvolt_per_K": {"300 K": [-416, -224, -65, -11], "600 K": [-511, -314, -135, -29], "900 K": [-574, -377, -190, -52]}, "seebeck_coefficient_by_axis_microvolt_per_K": {"a": {"300 K": [-478, -284, -125, -48], "600 K": [-597, -401, -220, -100], "900 K": [-679, -481, -292, -148]}, "c": {"300 K": [-473, -279, -120, -45], "600 K": [-588, -392, -211, -99], "900 K": [-671, -474, -286, -149]}}, "conductivity_over_relaxation_time_1e18_per_ohm_m_s": {"300 K": [0.033, 0.33, 3.2, 29], "600 K": [0.032, 0.32, 3.1, 28], "900 K": [0.03, 0.3, 3.0, 28]}, "conductivity_over_relaxation_time_by_axis_1e18_per_ohm_m_s": {"a": {"300 K": [0.037, 0.37, 3.6, 33], "600 K": [0.036, 0.36, 3.5, 33], "900 K": [0.034, 0.34, 3.4, 32]}, "c": {"300 K": [0.026, 0.26, 2.5, 20], "600 K": [0.024, 0.24, 2.3, 20], "900 K": [0.022, 0.22, 2.2, 19]}}, "undoped_seebeck_coefficient_microvolt_per_K": {"900 K": -69}, "undoped_seebeck_coefficient_with_scattering_by_density_of_states_microvolt_per_K": {"900 K": 27}, "undoped_seebeck_coefficient_by_axis_microvolt_per_K": {"a": {"900 K": -336}, "c": {"900 K": 360}}, "undoped_conductivity_over_relaxation_time_1e18_per_ohm_m_s": {"900 K": 0.00016}, "undoped_conductivity_over_relaxation_time_by_axis_1e18_per_ohm_m_s": {"a": {"900 K": 0.00015}, "c": {"900 K": 0.00019}}, "undoped_carriers_of_each_sign_per_cm3": {"900 K": 2900000000000000.0}, "fermi_level_above_the_conduction_band_bottom_eV": {"300 K": [-0.08, -0.01, 0.08, 0.3], "600 K": [-0.21, -0.09, 0.05, 0.28], "900 K": [-0.38, -0.2, -0.01, 0.25]}, "conductivity_mass_in_electron_masses": {"300 K": [0.84, 0.85, 0.87, 0.98], "600 K": [0.88, 0.88, 0.9, 0.99], "900 K": [0.93, 0.93, 0.94, 1.0]}, "seebeck_mass_in_electron_masses": {"300 K": [0.88, 0.89, 1.0, 1.6], "600 K": [1.1, 1.1, 1.2, 1.8], "900 K": [1.4, 1.4, 1.5, 2.0]}, "highest_power_factor_over_relaxation_time_1e10_W_per_m_K2_s": {"300 K": 6.4, "600 K": 29, "900 K": 60}, "doping_at_that_power_factor_per_cm3": {"300 K": 1e+21, "600 K": 1e+21, "900 K": 1e+21}, "seebeck_coefficient_at_that_power_factor_microvolt_per_K": {"300 K": -47, "600 K": -100, "900 K": -148}, "with_a_coefficient_of_at_least_100_microvolt_per_K": {"highest_power_factor_over_relaxation_time_1e10_W_per_m_K2_s": {"300 K": 5.6}, "doping_at_that_power_factor_per_cm3": {"300 K": 2e+20}, "seebeck_coefficient_at_that_power_factor_microvolt_per_K": {"300 K": -101}}, "gap_of_these_bands_eV": 1.67}, "ground_state": {"method": "r²SCAN+rVV10", "program": "dft", "energy_above_hull_meV_per_atom": 0, "magnetic_order": "none"}, "notes_on_the_results": {"notes": ["The bands are r²SCAN's, corrected by a fit to HSE06's own levels at 72 k-points. Near the edges the fit misses a point that is left out of it by about 3 meV, on average.", "The bands have a gap of 1.67 eV, against a gap of 0.97 eV in r²SCAN with spin–orbit coupling.", "Within 0.3 eV of their bottom, the conduction bands have minima at K (2 valleys, in one spin–orbit branch) and at K (2 valleys, in one spin–orbit branch, 0.11 eV higher). Valleys with a barrier of under 15 meV between them count as one. Where the coupling parts the spins, a valley that is named for a point may lie beside it.", "The undoped values hang on the gap, and the coefficient above all on the assumption that electrons and holes have the same relaxation time. At 900 K the two sets disagree even in its sign, so the bands alone don't settle it. At 900 K they hold only for a perfect crystal, since a real one's defects can outnumber so few carriers. At 900 K the coefficient can be tens of μV/K off, since the sums count no state over 18 kT from the Fermi level. At 300 and 600 K the gap is too wide for the sums to give them.", "The highest power factor is sought among the dopings of 10¹⁷ to 10²¹ per cm³ that give the coefficient the carriers' own sign, and leave the Fermi level within 0.5 eV of the gap. At 300, 600 and 900 K it is still rising at one of those limits. At 300 K its coefficient is under 100 μV/K in size, so the carriers' own conduction of heat would leave a poor thermoelectric.", "The remaining notes are on the crystal's structure and ground state.", "In our tests on compounds of Rh, Ir, Pd, Pt or Au with oxygen or a halogen, so narrow a gap in r²SCAN+rVV10 was typically 45 to 65% narrower than HSE06's, which may itself be too wide."]}, "run_times": {"this_property": ["r²SCAN single point, 2 runs (3 atoms): 4 s (240 k-points) and 7 s (972 k-points) on 4 vCPUs (AMD EPYC).", "r²SCAN single point with band energies, 2 runs (3 atoms, 240 k-points): 6 s (bands at 6 k-points) and 7 s (bands at 132 k-points) on 4 vCPUs (AMD EPYC).", "r²SCAN+SOC single point with band energies, 5 runs (3 atoms, 240 k-points): from 7 s (bands at 3 k-points) to 14 s (bands at 137 k-points) on 4 vCPUs (AMD EPYC), summing to 50 s.", "Gaussian-process model of a hybrid's correction to the bands, 3 runs: 1 s each on 4 vCPUs (Intel Xeon), summing to 3 s.", "HSE06+SOC single point with band energies, 2 runs (3 atoms, 144 k-points, light settings): 45 s (bands at 20 k-points) and 51 s (bands at 28 k-points) on 16 vCPUs (AMD EPYC).", "BoltzTraP2, band interpolation and Boltzmann transport (3 atoms, 6 bands, 185 irreducible k-points): 9 s on 4 vCPUs (Intel Xeon).", "BoltzTraP2, band interpolation and search for valleys (3 atoms, 6 bands, 185 irreducible k-points): 4 s on 4 vCPUs (Intel Xeon).", "Together these used 32 vCPU-minutes."]}}